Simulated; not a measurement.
{"formula": "Ta5Mo4Co", "space_group": "P4/mmm", "property": "electric field gradients and quadrupole couplings", "method": {"name": "r²SCAN", "program": "dft", "known_error": "In our tests on 74 crystals, none a known magnet or with a U, 83 quadrupole couplings lay typically 10% from the measured ones, but small ones can be far off, and in four salts with nearly degenerate d orbitals Fe's Mössbauer splittings were mostly 1.6 to 3 times too large."}, "notes": ["The gradients are for atoms at rest. Vzz is the tensor's principal value of largest size. A coupling is the size of eQVzz/h, for the isotope's tabulated quadrupole moment Q (Stone, IAEA, INDC(NDS)-0833, 2021). A site's number counts its element's sites in the structure's order.", "Spin–orbit coupling is left out, which can move the gradients at and beside Ta. In our tests it moved some heavy elements' by next to nothing, and Bi's in Bi₂Se₃ by over half.", "The gradients are those of the magnetic state, whose order, uneven filling of the orbitals or slight distortion can give a site a gradient or an asymmetry that the structure's symmetry forbids. Where it makes a site's atoms differ, the largest is given. An NQR line leaves out the hyperfine field of that order, which would split it.", "The remaining notes are on the crystal's structure and ground state.", "r²SCAN puts the magnetic metals Cr, Fe and Co too low in energy beside many of their compounds, so one that has been made can seem unstable, most of all where that element is among its competing phases.", "A non-collinear magnetic order, of which none was calculated, may be lower.", "r²SCAN can give a metal moments that are too large, or that the real one lacks, and can choose the wrong order."], "caution": "The crystal's structure or ground state is in some doubt; see the notes after the results.", "structure": {"cell": {"a": 3.203, "c": 15.828}, "sites": [["Ta", "1a", 0, 0, 0], ["Ta", "2g", 0, 0, 0.2044], ["Ta", "2g", 0, 0, 0.405], ["Mo", "2h", 0.5, 0.5, 0.1017], ["Mo", "2h", 0.5, 0.5, 0.3063], ["Co", "1d", 0.5, 0.5, 0.5]], "relaxed_in": "r²SCAN", "starting_structure": "a calculated one from the Alexandria database"}, "values": {"sites": {"Ta1": {"Vzz_1e21_V_per_m2": 1.14, "asymmetry": 0.0, "isotope": "181Ta", "quadrupole_coupling_size_MHz": 87.3, "highest_NQR_line_MHz": 18.7}, "Ta2": {"Vzz_1e21_V_per_m2": null}, "Ta3": {"Vzz_1e21_V_per_m2": 7.0, "asymmetry": 0.0, "isotope": "181Ta", "quadrupole_coupling_size_MHz": 536, "highest_NQR_line_MHz": 115}, "Mo1": {"Vzz_1e21_V_per_m2": null}, "Mo2": {"Vzz_1e21_V_per_m2": 2.23, "asymmetry": 0.0, "isotope": "95Mo", "quadrupole_coupling_size_MHz": 1.19, "highest_NQR_line_MHz": 0.356}, "Co": {"Vzz_1e21_V_per_m2": -3.51, "asymmetry": 0.0, "Vzz_axis": "along c", "isotope": "59Co", "quadrupole_coupling_size_MHz": 35.6, "highest_NQR_line_MHz": 7.63}}}, "ground_state": {"method": "r²SCAN", "program": "dft", "energy_above_hull_meV_per_atom": 19, "magnetic_order": "ferromagnetic", "kind_of_order_is_decided_in_this_method": false}, "notes_on_the_results": {"notes": ["In 10²¹ V/m², Vzz comes out as −0.57 (asymmetry 0.00) at Ta2 and +0.09 (asymmetry 0.00) at Mo1. That isn't given as a value, since it changes much with the k-points.", "By Löwdin's projections, Co's d orbitals hold 7.69 electrons, and dxy + dx²−y² − (dxz + dyz)/2 − dz² is −0.07, with z along the axis of Vzz. These counts move charge from anions to cations, so they compare only between sites with like neighbours, and to about 0.03 electron. A positive imbalance makes Vzz more positive, but uneven p orbitals, which aren't counted, often outweigh it.", "At Ta1, Ta3 and Mo2, a coarser mesh of k-points may change the gradient by up to a quarter, or by 0.04 × 10²¹ V/m² where it is small.", "The remaining notes are on the crystal's structure and ground state.", "The magnetic order is undecided, since the lowest states are too close to rank with confidence."]}, "run_times": {"this_property": ["r²SCAN single point with electric field gradients, 2 runs (10 atoms, spin-polarised): 39 s (1,176 k-points) and 80 s (2,592 k-points) on 16 vCPUs (AMD EPYC).", "r²SCAN single point (10 atoms, 512 k-points, spin-polarised): 87 s on 4 vCPUs (AMD EPYC).", "Together these used 38 vCPU-minutes."]}}